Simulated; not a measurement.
{"formula": "YF3", "space_group": "Pnma", "property": "surface energy and band edges", "of": {"face": "(0 1 0)", "termination": "F, with YF at 1.28 Å beneath it as cut"}, "method": {"name": "r²SCAN on a slab, with HSE06 for the band edges that are marked so", "program": "dft", "known_error": "In our tests on ten faces, ionisation energies were on average 0.4 eV off in HSE06 and 0.8 in r²SCAN, and up to 1.1 and 1.7 too low (MgO), and seven faces' affinities 0.3 and 0.4 eV off on average, and up to 0.9 and 1.2; the surface energy is untested."}, "notes": ["The band edges are the crystal's own, and leave out the face's states in the gap.", "The cut breaks 14.3 Y–F (2.30 Å) bonds per nm², for the two new faces together.", "The slab is bare and stoichiometric. A learned potential (PET-OMat) chose its cut and starting positions, from which r²SCAN relaxed it, with its middle held. A reconstruction may have been missed.", "The remaining notes are on the crystal's structure and ground state.", "The gap of a halide in r²SCAN is typically 25 to 35% too narrow, by our tests."], "caution": "Some of these results are doubtful; see the notes after them.", "values": {"surface_energy_J_per_m2": 0.65, "ionisation_energy_eV": 9.66, "electron_affinity_eV": 0.99, "ionisation_energy_hse06_eV": 10.78, "electron_affinity_hse06_eV": 0.52, "gap_at_face_eV": 7.91, "filled_surface_states_above_valence_top_eV": 0.21, "empty_surface_states_below_conduction_bottom_eV": 0.55, "tensile_surface_stress_averaged_over_directions_N_per_m": 1.6, "outer_atoms_move_out_from_slab_middle_A": {"F": -0.02}}, "structure": {"cell": {"a": 6.376, "b": 6.863, "c": 4.377}, "sites": [["Y", "4c", 0.1311, 0.25, 0.062], ["F", "4c", 0.4774, 0.25, 0.9118], ["F", "8d", 0.1653, 0.5632, 0.8796]], "relaxed_in": "r²SCAN", "starting_structure": "a measured one from the Crystallography Open Database", "slab": {"atoms": 48, "thickness_A": 20.6, "surface_cell": {"a": 4.38, "b": 6.38, "gamma": 90.0}}}, "ground_state": {"method": "r²SCAN", "program": "dft", "energy_above_hull_meV_per_atom": 0, "magnetic_order": "none"}, "notes_on_the_results": {"notes": ["The gap is wider than any in our tests, so the band edges may be off by more than in those."]}, "run_times": {"this_property": ["The learned potential PET-OMat, first guess at the structure, which DFT may not use (16 atoms): 11 s on 4 vCPUs (AMD EPYC).", "The learned potential PET-OMat, screening and relaxations of candidate slabs, 3 runs (at most 128 atoms): from 55 s (1 face) to 5.6 min (13 faces) on 16 vCPUs, summing to 7.8 min.", "r²SCAN relaxation in a fixed cell, 6 runs (cell with vacuum): from 14 s (48 atoms, 12 k-points, 2 steps) to 3.6 min (48 atoms, 9 k-points, 9 steps) on 16 vCPUs, summing to 13 min.", "r²SCAN single point, 5 runs (cell with vacuum): from 10 s (32 atoms, 20 k-points) to 59 s (80 atoms, 9 k-points) on 16 vCPUs, summing to 2.7 min.", "r²SCAN single point, 7 runs: from 5 s (16 atoms, 80 k-points) to 57 s (48 atoms, 12 k-points, cell with vacuum) on 4 vCPUs (AMD EPYC), summing to 2.2 min.", "r²SCAN single point with band energies, 3 runs (cell with vacuum): from 25 s (48 atoms, 20 k-points, bands at 26 k-points) to 3.1 min (80 atoms, 12 k-points, bands at 16 k-points) on 16 vCPUs (AMD EPYC), summing to 6.3 min.", "r²SCAN single point with band energies, 2 runs (16 atoms, bands at 1 k-point): 3 s (45 k-points) and 4 s (54 k-points) on 4 vCPUs (AMD EPYC).", "HSE06 single point with band energies (16 atoms, 45 k-points, bands at 2 k-points): 37 s on 16 vCPUs (Intel Xeon).", "HSE06 single point, 3 runs (cell with vacuum): from 69 s (32 atoms, 6 k-points) to 5.2 min (48 atoms, 4 k-points) on 16 vCPUs (AMD EPYC), summing to 10 min.", "Together these used 11 vCPU-hours.", "These runs were for 3 cuts of its faces together."]}}